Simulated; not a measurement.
{"formula": "Sc3SbTe2", "space_group": "C2/c", "property": "optical response and colour of a metal", "method": {"name": "r²SCAN+rVV10", "program": "dft", "known_error": "In our tests on 21 metals, its reflectance near 633 nm missed the measured one by 4 percentage points in the median, but by 19 to 28 in copper, TiN and AuAl₂, and in an earlier test by 38 in VN."}, "notes": ["The spectrum is that of independent particles, without local fields or spin–orbit coupling. The free electrons' damping isn't calculated, but taken as 0.1 eV. The transitions between bands are smeared by 0.1 eV, and their lifetimes, which would smooth peaks and dips, are left out.", "A reflectance is a flat surface's at normal incidence, and the colour is that of its mirror reflection in daylight. They and ε are means over polarisations. The film is free-standing and has that mean ε, and the sunlight is AM1.5G. The sphere is far smaller than the wavelength, and a value for a range is a mean over photon energy.", "The lowest plasmon is taken as the first energy at which ε₁ rises through zero with an ε₂ under 2, or under 5 if that zero is sharp. The strongest peak of energy loss can lie far higher. Over 8 eV ε₁ often grazes zero, so the plasmon can be many eV wide, and another zero could have counted. Its energy hasn't been tested against measurement."], "values": {"unscreened_plasma_energy_of_free_electrons_eV": 3.91, "least_unscreened_plasma_energy_over_polarisations_eV": 3.32, "polarisation_of_plasmon_and_onset": "in the direction in which the crystal conducts best", "lowest_plasmon_eV": 16.39, "interband_onset_eV": null, "reflectance_percent": {"450 nm": 33, "550 nm": 29, "633 nm": 28, "650 nm": 28}, "permittivity_at_633_nm": {"ε1": 5.2, "ε2": 6.4}, "interband_ε2": {"0.5 eV": 17, "0.75 eV": 5.2, "1 eV": 3.4, "1.25 eV": 3.9, "1.5 eV": 4.9, "2 eV": 6.2, "3 eV": 9.1, "5 eV": 7.6}, "colour_CIELAB": {"L*": 61, "a*": 1, "b*": -5, "C*": 5}, "sunlight_absorbed_by_an_opaque_piece_percent": 59, "daylight_through_a_10_nm_film_percent": 51, "width_of_hyperbolic_range_eV": 0.0, "absorption_of_a_small_sphere_in_water_um2_per_um3": {"400 to 700 nm": 13, "700 to 1350 nm": 16}, "mean_interband_ε2_from_800_to_2500_nm": 5.3}, "structure": {"cell": {"a": 7.183, "b": 12.443, "c": 7.178, "beta": 109.53}, "sites": [["Sc", "4c", 0.25, 0.25, 0], ["Sc", "8f", 0.2347, 0.0791, 0.4975], ["Sb", "4e", 0, 0.9131, 0.25], ["Te", "4e", 0, 0.2538, 0.25], ["Te", "4e", 0, 0.5823, 0.25]], "relaxed_in": "r²SCAN+rVV10", "starting_structure": "a calculated one from the Alexandria database"}, "ground_state": {"method": "r²SCAN+rVV10", "program": "dft", "energy_above_hull_meV_per_atom": 41, "magnetic_order": "none"}, "notes_on_the_results": {"notes": ["The free electrons' plasma energy is 3.91 eV (4.3 at 41° from c, 4.0 along b and 3.3 at 22° from a). The plasmon is given for light polarised in the direction in which the crystal conducts best. That polarisation's ε₁ first rises through zero at 1.33 eV, but with an ε₂ of 4.7 that is too damped to count as a plasmon. With such a loss a zero counts only if its width is under a fifth of its energy, and this one's width is 0.51 eV. The lowest zero that is sharp, or has little loss, is the plasmon at 16.39 eV.", "Up to 8 eV, the mean ε₂ of the transitions between bands has a local peak of 11 at 4.2 eV. For light polarised in the direction in which the crystal conducts best, the ε₂ of the transitions between bands is already over 1 at 0.3 eV, the lowest energy that is looked at, so no onset is given. A clear window, in which it stays under 1 just above the plasmon, is looked for only where the plasmon lies under 5 eV.", "Between 0.5 and 5 eV, a small sphere of it in water absorbs with its most prominent peak at 1.19 eV, where its cross-section for each volume is 28 μm² per μm³ and ε is −3.2 + 4.4i for the polarisation that absorbs most. By 5 eV that cross-section has risen further, to 53. The sphere's plasmon needs ε₁ near −3.5 and a small ε₂.", "From 6.56 eV to 6.69 eV, ε₁ is negative for one polarisation and positive for another, and that is the widest of several such stretches. But to count as hyperbolic it has to be larger in size than ε₂ in both, and no such range is 0.05 eV wide. Within that stretch it comes nearest at 6.63 eV, where ε is −0.44 + 8.0i nearly perpendicular to the ab plane and 0.41 + 7.9i at 7° from a."]}, "run_times": {"this_property": ["r²SCAN+rVV10 single point with independent-particle optics (12 atoms, 6×6×6 k-mesh, 196 bands, k·p interpolation between the k-points): 1.9 min on 16 vCPUs (AMD EPYC)."]}}